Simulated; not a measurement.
{"formula": "Bi2Ge3S6", "space_group": "R3m", "property": "phonon spectrum", "method": {"name": "harmonic phonons by finite displacements in r²SCAN+rVV10", "program": "Our DFT code for the forces and phonopy 4.13 for the interpolation, with our own scripts for the force constants and sums", "known_error": "In our tests of r²SCAN, 11 of 136 crystals with a measured structure had an imaginary mode, and in 7 crystals whose lowest mode was at 20i to 73i cm⁻¹, VASP's lay within 9 cm⁻¹ of it."}, "notes": ["The force constants are from frozen waves at 4 distinct wavevectors, on a superlattice that is at least 7 Å across. The softest waves were calculated again with more k-points.", "The electrons are smeared by 0.15 eV, which weakens any anomaly that comes from the Fermi surface.", "The k-points can move a metal's low modes far: in our tests a denser mesh raised one by half in one metal, and made a large imaginary one real in another.", "Wavevectors q are in the reciprocal axes of the conventional cell.", "The vibrations are calculated without spin–orbit coupling, which can shift them with such heavy atoms."], "caution": "Some of these results are doubtful; see the notes after them.", "values": {"has_imaginary_modes": null, "highest_frequency_cm-1": 305, "optical_frequencies_at_gamma_cm-1": [30, 30, 37, 37, 38, 46, 46, 54, 61, 61, 78, 86, 140, 140, 172, 172, 191, 191, 202, 202, 211, 213, 213, 220, 220, 246, 262, 281, 294, 305], "frequencies_at_zone_boundary_cm-1": {"q = (0, 0, 3/2)": [12, 12, 16, 26, 26, 29, 40, 40, 44, 44, 59, 61, 61, 75, 86, 140, 140, 171, 171, 193, 193, 201, 201, 213, 214, 214, 220, 220, 245, 262, 281, 294, 305], "q = (1/2, 0, 1/2)": [34, 53, 56, 63, 75, 89, 91, 91, 95, 95, 101, 108, 125, 128, 130, 145, 163, 165, 170, 181, 187, 191, 203, 207, 211, 213, 218, 234, 237, 251, 255, 266, 273], "q = (0, 1/2, 1)": [34, 53, 56, 63, 75, 89, 91, 91, 95, 96, 100, 108, 125, 128, 130, 146, 157, 165, 176, 180, 187, 190, 202, 205, 211, 216, 218, 233, 237, 251, 256, 266, 273]}, "dispersion_cm-1": {"(ζ, 0, 0)": {"ζ = 0": [0, 0, 0, 30, 30, 37, 37, 38, 46, 46, 54, 61, 61, 78, 86, 140, 140, 172, 172, 191, 191, 203, 203, 211, 213, 213, 220, 220, 246, 262, 281, 294, 305], "ζ = 3/4*": [18, 35, 47, 50, 53, 53, 62, 64, 69, 74, 77, 91, 107, 112, 121, 167, 180, 183, 186, 190, 191, 197, 202, 203, 208, 213, 216, 221, 235, 246, 258, 273, 281], "ζ = 3/2": [34, 53, 56, 63, 75, 89, 91, 91, 95, 96, 100, 108, 125, 128, 130, 146, 157, 165, 176, 180, 187, 190, 202, 205, 211, 216, 218, 233, 237, 251, 256, 266, 273]}, "(ζ, ζ, 0)": {"ζ = 0": [0, 0, 0, 30, 30, 37, 37, 38, 46, 46, 54, 61, 61, 78, 86, 140, 140, 172, 172, 191, 191, 203, 203, 211, 213, 213, 220, 220, 246, 262, 281, 294, 305], "ζ = 1/3*": [38, 40, 67, 75, 77, 79, 86, 86, 97, 103, 109, 116, 139, 145, 146, 163, 189, 192, 199, 201, 201, 204, 210, 212, 212, 213, 215, 221, 222, 222, 228, 237, 241], "ζ = 1/2": [34, 53, 56, 63, 75, 89, 91, 91, 95, 96, 100, 108, 125, 128, 130, 146, 157, 165, 176, 180, 187, 190, 202, 205, 211, 216, 218, 233, 237, 251, 256, 266, 273]}, "(0, 0, ζ)": {"ζ = 0": [0, 0, 0, 30, 30, 37, 37, 38, 46, 46, 54, 61, 61, 78, 86, 140, 140, 172, 172, 191, 191, 203, 203, 211, 213, 213, 220, 220, 246, 262, 281, 294, 305], "ζ = 3/4*": [8, 8, 10, 28, 28, 34, 39, 39, 45, 45, 56, 61, 61, 76, 86, 140, 140, 171, 171, 192, 192, 202, 202, 212, 213, 213, 220, 220, 246, 262, 281, 294, 305], "ζ = 3/2": [12, 12, 16, 26, 26, 29, 40, 40, 44, 44, 59, 61, 61, 75, 86, 140, 140, 171, 171, 193, 193, 201, 201, 213, 214, 214, 220, 220, 245, 262, 281, 294, 305]}}, "density_of_states": {"bin_width_cm-1": 20, "percent_of_modes": [0, 4, 9, 11, 9, 5, 6, 2, 7, 13, 15, 8, 6, 4, 1, 0], "percent_imaginary": 0.6}, "mean_frequency_cm-1": null, "zero_point_energy_meV_per_atom": null, "vibrational_entropy_J_per_K_mol_atoms": null, "isochoric_heat_capacity_J_per_K_mol_atoms": null}, "structure": {"cell": {"a": 3.808, "c": 60.313}, "sites": [["Bi", "3a", 0, 0, 0], ["Bi", "3a", 0, 0, 0.2684], ["Ge", "3a", 0, 0, 0.4532], ["Ge", "3a", 0, 0, 0.5383], ["Ge", "3a", 0, 0, 0.7295], ["S", "3a", 0, 0, 0.0829], ["S", "3a", 0, 0, 0.1856], ["S", "3a", 0, 0, 0.3602], ["S", "3a", 0, 0, 0.6346], ["S", "3a", 0, 0, 0.806], ["S", "3a", 0, 0, 0.9087]], "relaxed_in": "r²SCAN+rVV10", "starting_structure": "a calculated one from the Alexandria database"}, "ground_state": {"method": "r²SCAN+rVV10", "program": "our DFT code", "energy_above_hull_meV_per_atom": 130, "magnetic_order": "none"}, "notes_on_the_results": {"notes": ["It isn't settled whether any mode is imaginary. Although no mode is imaginary at the wavevectors that were calculated, the interpolation makes 0.6% of the modes between them imaginary, down to 25i cm⁻¹. Calculated directly at q = (0, 1/6, 1/3), where it gave 24i, the lowest mode is 28 cm⁻¹.", "The zone's boundary is listed only where a wave doubles the cell. The softest mode there has 66% of its kinetic energy on Bi, 19% on S and 15% on Ge, and moves the atoms mostly perpendicular to c.", "The sums over the modes don't count as values, since they need every mode to be real, which is in doubt. With every imaginary mode, which is 0.6% of all, taken as a real one of the same size, the sums over the zone give a mean frequency of 152 cm⁻¹, a zero-point energy of 28.2 meV per atom, and at 298 K an entropy of 37.4 and a heat capacity of 23.6 J/(K·mol of atoms).", "It's calculated as a metal, without LO–TO splitting, so if the real crystal has a gap, the top of each band of modes may be too low.", "The dispersion's lines are in the reciprocal axes of the conventional cell, and run from Γ up to the wave that doubles the primitive cell. A point with * is interpolated, which is least sure for the lowest branches, and can make a real mode imaginary. On a superlattice under 10 Å across, a low mode with * can be off by half or more, as one was in our test of HfVGe. Here the interpolation may well make the lowest modes too soft.", "The remaining notes are on the crystal's structure and ground state.", "Another structure of this formula, one built by analogy with a form of Pb₃Bi₂S₆, in space group C2/m, lies 41 meV per atom below the crystal.", "Spin–orbit coupling takes the ground state's density of states at the Fermi level from 0.16 to 0.21 per eV per atom."]}, "run_times": {"this_property": ["Our DFT code, r²SCAN+rVV10 single point, 113 runs: from 11 s (11 atoms, 392 k-points) to 6.7 min (66 atoms, 48 k-points) on 16 vCPUs, summing to 3.2 h.", "phonopy, phonon spectrum and thermal properties from given force constants (11 atoms): 3 s on 4 vCPUs (Intel Xeon).", "phonopy, phonon density of states from given force constants (11 atoms): 1 s on 4 vCPUs (Intel Xeon).", "phonopy, phonon dispersion from given force constants (11 atoms): 2 s on 4 vCPUs (Intel Xeon).", "Together these used 51 vCPU-hours."]}}